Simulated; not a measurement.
{"formula": "Al2VF9", "space_group": "P-3m1", "property": "magnetic ground state among collinear orders", "method": {"name": "r²SCAN+U (U = 1 eV on V)", "program": "dft", "known_error": "On oxides and halides with a U in our tests, it told rightly whether a magnet has a net moment or is an antiferromagnet in 158 of 184, missed measured ordered moments by 0.3 μB on average, and gave an order to 10 of 11 that really have none. Its competing phases and elements may have used one too. Put on one zero, their energies agreed within 0.13 meV per atom in nine of ten, but about one magnetic run in fifty ended in another state."}, "notes": ["The moments are spins alone, and a site's is that within a sphere whose radius is about 0.4 of its atom's shortest bond.", "In our tests on five chlorides and bromides, the gap in r²SCAN with a U was up to 1.5 eV too narrow. We have tested no fluoride, whose gap may be several eV too narrow."], "caution": "Some of these results are doubtful; see the notes after them.", "structure": {"cell": {"a": 5.207, "c": 6.418}, "sites": [["Al", "2d", "1/3", "2/3", 0.3427], ["V", "1a", 0, 0, 0], ["F", "3f", 0.5, 0, 0.5], ["F", "6i", 0.1723, 0.8277, 0.178]], "relaxed_in": "r²SCAN+U (U = 1 eV on V)", "starting_structure": "a calculated one, made by putting other elements into a structure from the Materials Project or the Crystallography Open Database and relaxing it with the learned potential PET-OMat"}, "values": {"magnetic_order": "ferromagnetic", "kind_of_order_is_decided_in_this_method": false, "net_moment_μB_per_formula_unit": 2.0, "magnetisation_T": 0.15, "site_moments_μB": {"V": 1.54}, "list_of_orders": [{"order": "spins opposed in 2/3 of the V–V pairs at 5.21 Å and all at 6.42 Å", "energy_meV_per_magnetic_atom": 0.0}, {"order": "parallel spins", "energy_meV_per_magnetic_atom": 0}, {"order": "spins opposed in none of the V–V pairs at 5.21 Å and all at 6.42 Å", "energy_meV_per_magnetic_atom": 0.0}, {"order": "spins opposed in 2/3 of the V–V pairs at 5.21 Å and none at 6.42 Å", "energy_meV_per_magnetic_atom": 0.2}]}, "ground_state": {"method": "r²SCAN+U", "program": "dft", "energy_above_hull_meV_per_atom": 22}, "notes_on_the_results": {"notes": ["By their coarse meshes of k-points, the list's energies can be several meV off.", "The lowest orders that were compared lie within 1 meV per magnetic atom of each other, so in this method the crystal would order only below about 10 K, if at all, unless other pairs of spins couple more strongly.", "The magnetic order is undecided, since the lowest states are too close to rank with confidence. One of them has opposed spins and no net moment, and the values are for another.", "This is the lowest state found from five collinear starts. The list's distances and energies, per V, are from rougher runs with fewer k-points, on the structure relaxed from parallel spins. With the full k-points, and relaxed only where that promised a gain, the best other state lies within 0.1 meV per V of it. The gap depends on the order: in r²SCAN+U and on the same k-points, another state, with opposed spins and no net moment, has a gap that is 0.10 eV wider. The list leaves out the state without moments, which lies at +2202.", "The electrons with a U may settle in several states, and this is the lowest that a search found in this cell. The orbitals with a U have less symmetry than the starting structure, and the atoms were free to follow."]}}